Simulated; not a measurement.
{"material": "amorphous SiO₂/largely crystalline HfO₂ with an oxide layer of 50% Lu and 50% V", "family": "dipole layers between amorphous silica and largely crystalline hafnia", "design": {"dopant": "V", "codopant": "Lu", "share": 50}, "added_cations_1e14_per_cm2": {"Lu": 3.63, "V": 3.63}, "method": "Learned potentials made this structure. NEP89 quenched the two films, and PET-MAD relaxed them, and then, with every mass set to 25 u, melted the middle of the stack at 5000 K, held it at 3200 K for 4.5 ps, cooled it to 1400 K in 9 ps and then to 100 K, and relaxed it. r²SCAN at 500 eV (PAW, Γ point, dipole correction) then relaxed it for up to 12 steps, towards 0.12 eV/Å. Atoms tagged 0 stayed where the potentials put them, and those tagged 2 moved as one body. The undoped stacks' and crystalline oxides' values were calculated beforehand in the DFT code, with the same PAW files. A threshold shift is the vacuum step of a blank, which is the same stack with a layer of HfO₂, less this stack's.", "check_against_measurements": "This method missed its check: for six elements, differences between mean shifts were 0.32 V off, where 0.25 was allowed and predicting no change gives 0.44. That supports a large change's direction, and not its size. The other quantities are unchecked. No measured shift was compared for Lu. No measured shift was compared for V.", "limits": "There is no silicon channel, gate metal or fixed charge, and the layer was put at the interface by hand. The potentials have no explicit long-range electrostatics. PET-MAD's energies favour large dipoles more than r²SCAN's do, so it probably exaggerates differences between layers. The slab's free faces can set its gap. The melt's height is fixed by an assumed volume for each oxide, which the added thickness mostly repeats.", "note": "This is one small glass. Its step scatters from glass to glass by 0.6 to 1.2 V, depending on the layer, so only the mean of many is a prediction. A state's shares are as the DFT code divides it among the atoms, and another division would give other shares.", "zero_of_the_shifts": "The blank only adds HfO₂ to HfO₂, which should shift nothing, yet its vacuum step lies 0.26 ± 0.05 V from that of the stack with no layer, for an unknown cause. So the zero of these shifts is unsure by about that much, and those from the blank were mostly more negative than the measured ones. This layer's mean shift is negative from the blank and positive from the stack with no layer, so the calculation doesn't show which way it moves a threshold.", "threshold_shift_of_all_cells_V": {"mean": -0.132, "standard_error": 0.076, "cells": 128, "mean_from_the_stack_with_no_layer": 0.132}, "r2SCAN": {"vacuum_step_hafnia_less_silica_eV": -3.187, "slab_gap_eV": 0.37, "highest_filled_state_shares": {"Si": 0.03, "O": 0.93, "Hf": 0.0, "V": 0.0, "Lu": 0.04}, "lowest_empty_state_shares": {"Si": 0.0, "O": 0.26, "Hf": 0.03, "V": 0.71, "Lu": 0.0}, "threshold_shift_V": 1.659, "largest_force_left_eV_per_angstrom": 0.914, "dopants": {"Lu": {"effective_coordination_number": 4.38, "oxygen_bond_angstrom": 2.151, "share_of_its_oxygens_on_Si": 0.62, "share_of_its_oxygens_on_Hf": 0.12}, "V": {"effective_coordination_number": 4.28, "oxygen_bond_angstrom": 1.758, "share_of_its_oxygens_on_Si": 0.21, "share_of_its_oxygens_on_Hf": 0.63}}, "Si_O_Si_bridges": 40, "oxygens_on_one_Si": 16, "O_O_bonds": 0}, "structure_from_the_learned_potentials": {"cell_angstrom": [10.5, 10.5, 30.0], "elements": "Si O O O O O O O O O Si O Si O O Si Si Si O O O O Si O O O O O Si O O Si O O O Si Si O O O O O O O O Si O Si O O Si Si Si O Si Si Si Si O O Si O O Si O O O Si O O Si O O O Hf Hf Hf O O Hf Hf O O O O Hf O O O Hf O O Hf O O O Hf O O Hf Hf Hf O Hf O O O O Hf O Hf O O O Hf Hf O O O O Hf O Hf O Hf O O O O Hf O O O O O O O Hf O O O O Hf Hf V O V O O V O Lu O O Lu Lu O O O Lu V O O O O O O O", "tags": "101111111000101100001001001001001111110001001000101111111000110011000111211211111111222211121212121221211221222221112122212122121222112111211222111111111111111111111111", "positions_angstrom": [[6.655, 5.003, 11.822], [1.604, 3.578, 8.863], [9.122, 1.704, 9.755], [1.309, 4.549, 13.396], [7.143, 0.939, 12.147], [8.254, 9.825, 10.212], [8.232, 4.72, 11.574], [5.877, 4.637, 10.422], [5.269, 9.267, 11.06], [5.848, 6.997, 9.226], [1.526, 3.075, 7.33], [8.261, 9.441, 5.599], [0.263, 2.977, 16.061], [1.726, 1.472, 7.265], [9.266, 6.829, 12.491], [9.182, 8.13, 13.371], [8.939, 3.014, 6.245], [4.393, 4.19, 7.272], [9.164, 0.213, 7.722], [5.529, 4.785, 6.214], [3.789, 0.929, 10.912], [5.599, 0.946, 6.428], [9.341, 0.075, 6.105], [8.693, 7.829, 14.905], [7.541, 5.536, 7.784], [2.897, 3.779, 6.667], [1.842, 2.798, 16.416], [0.413, 10.182, 5.843], [8.28, 0.438, 9.043], [0.198, 8.701, 13.488], [4.138, 5.215, 8.505], [7.196, 8.347, 6.231], [0.184, 5.608, 10.664], [9.793, 0.554, 11.976], [1.056, 0.718, 10.026], [10.361, 1.529, 10.793], [1.446, 9.66, 9.702], [6.27, 6.516, 12.167], [1.435, 9.415, 8.083], [3.192, 10.084, 6.194], [8.231, 4.339, 5.542], [0.334, 2.887, 11.599], [5.116, 2.912, 7.968], [6.744, 0.899, 8.758], [8.425, 6.775, 9.939], [7.1, 5.345, 6.224], [7.702, 2.66, 7.269], [7.386, 6.855, 8.727], [8.121, 9.231, 12.848], [7.171, 6.848, 5.544], [0.93, 3.0, 13.178], [4.923, 5.789, 9.782], [3.231, 0.875, 12.486], [6.044, 4.067, 13.046], [4.281, 10.059, 10.088], [9.213, 5.948, 11.106], [8.293, 10.445, 11.739], [1.708, 10.411, 6.826], [7.702, 8.119, 7.761], [9.097, 1.572, 5.454], [3.335, 3.428, 16.444], [2.226, 7.457, 12.575], [4.488, 10.1, 8.424], [6.295, 1.896, 7.566], [0.606, 8.804, 10.832], [2.131, 1.944, 13.022], [5.653, 8.899, 6.249], [4.717, 10.113, 6.814], [10.487, 3.394, 6.756], [3.707, 6.25, 10.723], [1.351, 8.779, 12.307], [2.916, 9.16, 10.111], [4.649, 5.896, 24.546], [1.136, 5.871, 20.959], [4.747, 5.934, 18.236], [6.088, 9.399, 23.02], [8.325, 0.683, 17.099], [6.291, 5.909, 21.016], [8.89, 6.966, 17.642], [7.661, 0.487, 20.419], [2.355, 7.456, 20.311], [9.925, 2.063, 17.184], [9.096, 3.194, 19.818], [8.66, 5.858, 20.023], [2.207, 5.898, 24.495], [0.837, 2.398, 23.014], [9.899, 9.397, 24.546], [4.973, 0.648, 22.728], [3.547, 2.621, 20.246], [5.194, 2.306, 19.004], [8.798, 9.1, 20.082], [10.222, 7.648, 22.732], [4.91, 9.076, 18.973], [4.974, 7.646, 22.733], [6.194, 7.467, 18.955], [10.223, 4.148, 22.73], [0.089, 9.555, 19.164], [2.207, 2.398, 24.488], [3.857, 3.49, 14.919], [8.753, 4.146, 24.123], [6.09, 2.397, 23.024], [7.408, 4.359, 20.408], [9.899, 5.897, 24.546], [7.583, 7.473, 20.38], [1.089, 9.432, 20.902], [4.973, 4.146, 22.732], [2.249, 0.645, 22.532], [6.904, 1.03, 18.564], [0.838, 5.898, 23.02], [2.207, 9.401, 24.493], [3.501, 4.145, 24.12], [7.458, 2.4, 24.502], [7.501, 4.143, 22.539], [0.912, 3.961, 18.834], [2.225, 4.201, 20.434], [0.174, 5.986, 17.615], [7.501, 0.653, 22.539], [0.948, 2.355, 20.829], [7.5, 7.647, 22.538], [4.648, 9.396, 24.544], [3.501, 0.646, 24.118], [6.542, 2.325, 20.806], [6.087, 5.896, 23.022], [0.662, 6.96, 16.111], [3.502, 7.646, 24.122], [7.458, 9.401, 24.493], [0.871, 7.642, 18.914], [2.251, 4.149, 22.534], [6.336, 9.48, 20.737], [8.752, 7.647, 24.122], [9.901, 2.396, 24.543], [10.222, 0.647, 22.728], [3.521, 5.632, 20.017], [1.378, 0.65, 18.926], [4.648, 2.395, 24.546], [7.501, 9.158, 16.946], [5.427, 8.664, 14.25], [2.678, 0.572, 20.422], [7.458, 5.898, 24.495], [4.362, 0.514, 19.264], [3.321, 4.884, 17.205], [2.25, 7.647, 22.538], [0.838, 9.398, 23.018], [8.753, 0.647, 24.123], [4.335, 4.269, 13.409], [2.377, 9.977, 12.62], [4.697, 8.179, 15.752], [4.374, 2.518, 17.269], [4.816, 9.416, 16.978], [8.852, 8.282, 16.561], [9.898, 9.631, 17.105], [1.987, 4.689, 10.564], [9.404, 0.818, 19.364], [7.474, 0.995, 15.488], [1.841, 6.408, 14.347], [4.535, 7.663, 12.255], [3.537, 3.868, 12.024], [5.341, 6.72, 16.487], [10.283, 4.471, 16.403], [6.28, 0.206, 13.866], [10.48, 2.447, 19.282], [4.433, 0.934, 13.52], [3.118, 7.891, 15.414], [6.004, 4.287, 18.894], [0.028, 2.555, 14.504], [3.965, 5.884, 13.754], [3.589, 7.602, 18.588], [3.526, 9.158, 20.545]]}, "structure_after_r2SCAN": {"cell_angstrom": [10.5, 10.5, 30.0], "elements": "Si O O O O O O O O O Si O Si O O Si Si Si O O O O Si O O O O O Si O O Si O O O Si Si O O O O O O O O Si O Si O O Si Si Si O Si Si Si Si O O Si O O Si O O O Si O O Si O O O Hf Hf Hf O O Hf Hf O O O O Hf O O O Hf O O Hf O O O Hf O O Hf Hf Hf O Hf O O O O Hf O Hf O O O Hf Hf O O O O Hf O Hf O Hf O O O O Hf O O O O O O O Hf O O O O Hf Hf V O V O O V O Lu O O Lu Lu O O O Lu V O O O O O O O", "tags": "101111111000101100001001001001001111110001001000101111111000110011000111211211111111222211121212121221211221222221112122212122121222112111211222111111111111111111111111", "positions_angstrom": [[6.64, 4.973, 11.783], [1.604, 3.578, 8.863], [9.129, 1.666, 9.785], [1.332, 4.258, 13.53], [7.129, 0.774, 12.187], [8.245, 9.774, 10.162], [8.216, 4.662, 11.567], [5.896, 4.585, 10.377], [5.268, 9.181, 11.08], [5.848, 6.997, 9.226], [1.526, 3.075, 7.33], [8.261, 9.441, 5.599], [0.414, 2.476, 15.954], [1.726, 1.472, 7.265], [9.474, 6.684, 12.391], [9.182, 7.95, 13.268], [8.939, 3.014, 6.245], [4.393, 4.19, 7.272], [9.164, 0.213, 7.722], [5.529, 4.785, 6.214], [3.78, 0.8, 10.917], [5.599, 0.946, 6.428], [9.341, 0.075, 6.105], [8.608, 7.452, 14.714], [7.541, 5.536, 7.784], [2.897, 3.779, 6.667], [1.993, 2.21, 16.184], [0.413, 10.182, 5.843], [8.28, 0.438, 9.043], [0.153, 8.625, 13.495], [4.138, 5.215, 8.505], [7.196, 8.347, 6.231], [0.163, 5.416, 10.537], [9.779, 0.422, 11.965], [1.076, 0.626, 10.06], [10.361, 1.413, 10.8], [1.466, 9.578, 9.694], [6.244, 6.484, 12.107], [1.435, 9.415, 8.083], [3.192, 10.084, 6.194], [8.231, 4.339, 5.542], [0.341, 2.75, 11.621], [5.116, 2.912, 7.968], [6.744, 0.899, 8.758], [8.429, 6.743, 9.939], [7.1, 5.345, 6.224], [7.702, 2.66, 7.269], [7.386, 6.855, 8.727], [8.11, 9.017, 12.724], [7.171, 6.848, 5.544], [0.955, 2.744, 13.156], [4.958, 5.753, 9.755], [3.265, 0.647, 12.48], [6.015, 4.054, 13.015], [4.297, 9.962, 10.067], [9.229, 5.824, 11.015], [8.282, 10.323, 11.702], [1.708, 10.411, 6.826], [7.702, 8.119, 7.761], [9.097, 1.572, 5.454], [3.508, 2.721, 16.306], [2.083, 7.226, 12.538], [4.488, 10.1, 8.424], [6.295, 1.896, 7.566], [0.613, 8.71, 10.812], [2.154, 1.696, 13.002], [5.653, 8.899, 6.249], [4.717, 10.113, 6.814], [10.487, 3.394, 6.756], [3.728, 6.15, 10.715], [1.309, 8.616, 12.296], [2.938, 9.036, 10.079], [5.061, 5.088, 24.162], [1.488, 5.071, 20.549], [5.063, 5.195, 18.02], [6.5, 8.591, 22.636], [8.595, 0.039, 16.792], [6.856, 5.11, 20.633], [8.866, 6.552, 17.748], [7.986, -0.267, 20.061], [2.686, 6.738, 19.998], [10.179, 1.458, 17.046], [9.47, 2.248, 19.781], [9.134, 4.93, 19.424], [2.62, 5.09, 24.111], [1.25, 1.59, 22.631], [10.312, 8.59, 24.162], [5.385, -0.159, 22.345], [3.926, 1.856, 19.927], [5.482, 1.57, 18.569], [9.206, 8.338, 19.899], [10.634, 6.84, 22.348], [5.237, 8.322, 18.731], [5.386, 6.839, 22.349], [6.44, 6.65, 18.666], [10.636, 3.341, 22.346], [0.378, 8.816, 18.802], [2.62, 1.59, 24.104], [4.016, 3.249, 14.914], [9.166, 3.338, 23.74], [6.503, 1.59, 22.641], [7.785, 3.464, 20.03], [10.312, 5.089, 24.162], [8.027, 6.657, 19.836], [1.472, 8.652, 20.508], [5.385, 3.339, 22.348], [2.661, -0.162, 22.149], [7.222, 0.447, 18.264], [1.251, 5.091, 22.636], [2.62, 8.594, 24.109], [3.913, 3.338, 23.737], [7.87, 1.593, 24.118], [7.913, 3.335, 22.155], [1.091, 3.151, 18.615], [2.684, 3.473, 19.987], [-0.032, 5.342, 17.792], [7.913, -0.155, 22.156], [1.415, 1.527, 20.508], [7.912, 6.84, 22.154], [5.06, 8.589, 24.16], [3.914, -0.162, 23.734], [6.85, 1.555, 20.499], [6.5, 5.089, 22.638], [0.129, 6.47, 16.076], [3.914, 6.838, 23.738], [7.87, 8.593, 24.109], [1.147, 6.87, 18.603], [2.663, 3.341, 22.15], [6.72, 8.681, 20.342], [9.165, 6.839, 23.738], [10.314, 1.588, 24.16], [10.634, -0.161, 22.344], [3.965, 4.972, 19.902], [1.647, -0.04, 18.593], [5.061, 1.587, 24.163], [7.854, 8.624, 16.96], [5.217, 8.22, 14.169], [3.022, -0.155, 20.066], [7.87, 5.091, 24.111], [4.704, -0.234, 18.947], [3.555, 3.856, 17.519], [2.663, 6.839, 22.154], [1.25, 8.59, 22.634], [9.166, -0.161, 23.739], [4.312, 4.105, 13.381], [2.45, 9.708, 12.611], [4.605, 7.493, 15.598], [4.537, 1.643, 16.886], [5.062, 8.679, 16.768], [9.168, 7.645, 16.348], [10.241, 9.032, 16.76], [2.036, 4.628, 10.528], [9.697, 0.004, 19.004], [7.68, 0.411, 15.243], [1.67, 6.176, 14.282], [4.417, 7.56, 12.177], [3.53, 3.682, 11.999], [5.299, 5.955, 16.209], [10.414, 3.932, 16.443], [6.244, -0.23, 13.757], [10.848, 1.613, 19.02], [4.441, 0.66, 13.542], [2.926, 7.389, 15.59], [6.372, 3.492, 18.539], [0.036, 2.19, 14.417], [3.863, 5.705, 13.728], [3.87, 6.856, 18.336], [3.89, 8.429, 20.283]]}, "run_times": ["melt and quench of 2 cells with the learned potential PET-MAD, 64 runs (168 atoms): 2,407 to 5,410 s each on 4 vCPUs (AMD EPYC, Intel Xeon).", "r²SCAN relaxation, 128 runs (168 atoms): 108 to 1,601 s each on 16 vCPUs (AMD EPYC, Intel Xeon).", "HSE06 single point, 4 runs (168 atoms): 664 to 1,218 s each on 16 vCPUs (AMD EPYC, Intel Xeon)."]}